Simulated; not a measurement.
{"formula": "Ba8Au5", "space_group": "C2/m", "property": "relaxed structure and formation energy", "method": {"name": "r²SCAN", "program": "dft", "known_error": "On alloys and other crystals with few anions or none in our tests, it missed measured formation enthalpies by 0.05 eV per atom and volumes by 1.5% on average. Its competing phases and elements may have used any of our builds. Put on one zero, their energies agreed within 0.13 meV per atom in nine of ten, but about one magnetic run in fifty ended in another state."}, "notes": ["A learned potential took the relaxation's first steps, and DFT finished it. No distortion of lower symmetry was looked for, except any that an order of spins or orbitals brings, so the crystal may be unstable against one.", "The values with spin–orbit coupling rest on a further run, with no atom moved. All the others leave it out.", "The hull is built from a list of measured and predicted phases of these elements, in the same method. Most of those were relaxed by a learned potential and then loosely by DFT, which in a few left the potential's cell as it was.", "In our tests the cohesive energies of 22 transition metals missed by 0.4 eV per atom on average, and a compound carries its elements' errors in proportion.", "The states at the Fermi level are averaged over about 0.1 eV.", "A label such as Ba1 counts that element's sites, in the structure's order.", "The formation energy is relative to bcc Ba and fcc Au.", "Our list of phases has no other structure of this formula, so none was compared."], "structure": {"cell": {"a": 15.267, "b": 9.492, "c": 11.201, "beta": 132.64}, "sites": [["Ba", "4i", 0.0303, 0, 0.3267], ["Ba", "4i", 0.468, 0, 0.667], ["Ba", "8j", 0.2123, 0.2449, 0.1651], ["Au", "2a", 0, 0, 0], ["Au", "4h", 0, 0.2509, 0.5], ["Au", "4i", 0.2546, 0, -0.0001]], "relaxed_in": "r²SCAN", "before_relaxation": {"source": "a calculated one from the Alexandria database", "space_group": "C2/m", "cell": {"a": 15.216, "b": 9.606, "c": 11.257, "beta": 132.34}, "sites": [["Ba", "4i", 0.031, 0, 0.3271], ["Ba", "4i", 0.4653, 0, 0.6654], ["Ba", "8j", 0.2121, 0.2457, 0.1652], ["Au", "2a", 0, 0, 0], ["Au", "4h", 0, 0.251, 0.5], ["Au", "4i", 0.2554, 0, 0.0011]]}}, "values": {"formation_energy_eV_per_atom": -0.619, "energy_above_hull_meV_per_atom": 16, "cohesive_energy_eV_per_atom": 3.19, "band_gap_eV": 0.0, "states_at_fermi_level_per_eV_per_atom": 0.8, "unenhanced_sommerfeld_coefficient_mJ_per_K2_per_mol_of_atoms": 1.89, "density_g_per_cm3": 5.8, "volume_Å3_per_atom": 45.92, "magnetic_order": "none", "formation_energy_with_spin_orbit_eV_per_atom": -0.613, "band_gap_with_spin_orbit_eV": 0.0, "states_at_fermi_level_with_spin_orbit_per_eV_per_atom": 0.86, "dimensions_of_bonding": 3, "is_polar": false, "nearest_neighbours_Å": {"Ba–Au": 3.23}, "neighbours": {"Ba1": "4 Au (1 at 3.28, 2 at 3.30 and 1 at 3.36 Å)", "Ba2": "3 Au (1 at 3.23 and 2 at 3.25 Å)", "Ba3": "4 Au at 3.29 to 3.35 Å", "Au1": "6 Ba (4 at 3.35 and 2 at 3.36 Å) [octahedron]", "Au2": "6 Ba (2 at 3.25, 2 at 3.30 and 2 at 3.32 Å) [octahedron, angles 87 to 94°]", "Au3": "6 Ba at 3.23 to 3.30 Å [octahedron, angles 87 to 95°]"}, "shortest_distances_of_other_pairs_Å": {"Au–Au": 3.89}, "lowest_mixture_of_other_formulas": [{"formula": "Ba3Au2", "space_group": "R-3", "share_of_atoms": 0.769, "formation_energy_eV_per_atom": -0.657, "structure_is_from": "the Materials Project"}, {"formula": "Ba2Au", "space_group": "Fd-3m", "share_of_atoms": 0.231, "formation_energy_eV_per_atom": -0.562, "structure_is_from": "Alexandria"}], "energy_above_that_mixture_meV_per_atom": 16}, "notes_on_the_results": {"notes": ["The relaxed crystal is itself among the listed phases, one from Alexandria.", "No lower state came from starting with parallel or opposed spins."]}, "run_times": {"relaxation_and_ground_state": ["The learned potential PET-MAD, first guess at the structure, which DFT may not use (13 atoms): 13 s on 4 vCPUs (AMD EPYC).", "r²SCAN single point, 2 runs (13 atoms): 16 s (60 k-points, light settings) and 38 s (18 k-points, spin-polarised) on 4 vCPUs (AMD EPYC).", "r²SCAN single point, 9 runs (13 atoms, 60 k-points, spin-polarised, light settings): 20 to 47 s each on 16 vCPUs (AMD EPYC), summing to 4.5 min.", "r²SCAN relaxation, 2 runs (13 atoms): 26 s (72 k-points, 6 steps) and 27 s (180 k-points, 2 steps) on 16 vCPUs (AMD EPYC).", "r²SCAN single point with band energies (13 atoms, 96 k-points, bands at 106 k-points): 34 s on 16 vCPUs (AMD EPYC).", "r²SCAN single point with density of states (13 atoms, 32 k-points, 256-point k-mesh for the density of states): 18 s on 16 vCPUs (AMD EPYC).", "r²SCAN+SOC single point with density of states (13 atoms, 32 k-points, 256-point k-mesh for the density of states): 74 s on 16 vCPUs (AMD EPYC).", "Together these used 2.1 vCPU-hours."]}}